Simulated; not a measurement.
{"formula": "Ca2CoIr3Ga4", "space_group": "P-4m2", "property": "electric field gradients and quadrupole couplings", "method": {"name": "r²SCAN", "program": "dft", "known_error": "These runs use the DFT code's usual PAW data, as the ground state did."}, "notes": ["The gradients are for atoms at rest. Vzz is the tensor's principal value of largest size. A coupling is the size of eQVzz/h, for the isotope's tabulated quadrupole moment Q (Stone, IAEA, INDC(NDS)-0833, 2021). A site's number counts its element's sites in the structure's order.", "Spin–orbit coupling is left out, which can move the gradients at and beside Ir. In our tests it moved some heavy elements' by next to nothing, and Bi's in Bi₂Se₃ by over half.", "The remaining notes are on the crystal's structure and ground state.", "r²SCAN puts the magnetic metals Cr, Fe and Co too low in energy beside many of their compounds, so one that has been made can seem unstable, most of all where that element is among its competing phases.", "r²SCAN can give a metal moments that are too large, or that the real one lacks, and can choose the wrong order."], "caution": "Some of these results are doubtful; see the notes after them.", "values": {"sites": {"Ca": {"Vzz_1e21_V_per_m2": 0.98, "asymmetry": 0.79, "isotope": "43Ca", "quadrupole_coupling_size_MHz": 0.963, "highest_NQR_line_MHz": 0.193}, "Co": {"Vzz_1e21_V_per_m2": 10.4, "asymmetry": 0.11, "isotope": "59Co", "quadrupole_coupling_size_MHz": 105, "highest_NQR_line_MHz": 22.6}, "Ir1": {"Vzz_1e21_V_per_m2": 17.9, "asymmetry": 0.12, "Vzz_axis": "along c", "isotope": "191Ir", "quadrupole_coupling_size_MHz": 354, "highest_NQR_line_MHz": 177}, "Ir2": {"Vzz_1e21_V_per_m2": -8.01, "asymmetry": 0.13, "Vzz_axis": "along c (towards a neighbouring Ga)", "isotope": "191Ir", "quadrupole_coupling_size_MHz": 158, "highest_NQR_line_MHz": 79.3}, "Ga1": {"Vzz_1e21_V_per_m2": -0.98, "asymmetry": 0.0, "isotope": "69Ga", "quadrupole_coupling_size_MHz": 4.06, "highest_NQR_line_MHz": 2.03}, "Ga2": {"Vzz_1e21_V_per_m2": -0.37, "asymmetry": 0.3, "isotope": "69Ga", "quadrupole_coupling_size_MHz": 1.52, "highest_NQR_line_MHz": 0.774}, "Ga3": {"Vzz_1e21_V_per_m2": 5.39, "asymmetry": 0.19, "isotope": "69Ga", "quadrupole_coupling_size_MHz": 22.3, "highest_NQR_line_MHz": 11.2}}}, "structure": {"cell": {"a": 4.217, "c": 10.097}, "sites": [["Ca", "2g", 0, 0.5, 0.2439], ["Co", "1a", 0, 0, 0], ["Ir", "1b", 0.5, 0.5, 0], ["Ir", "2g", 0, 0.5, 0.6333], ["Ga", "1c", 0.5, 0.5, 0.5], ["Ga", "1d", 0, 0, 0.5], ["Ga", "2g", 0, 0.5, 0.8773]], "relaxed_in": "r²SCAN", "starting_structure": "a calculated one from the Alexandria database"}, "ground_state": {"method": "r²SCAN", "program": "dft", "energy_above_hull_meV_per_atom": 65, "magnetic_order": "antiferromagnetic"}, "notes_on_the_results": {"notes": ["By Löwdin's projections in the DFT code, Ir1's d orbitals hold 8.19 electrons, and dxy + dx²−y² − (dxz + dyz)/2 − dz² is −0.16, with z along the axis of Vzz; Ir2's d orbitals hold 8.25 electrons, and dxy + dx²−y² − (dxz + dyz)/2 − dz² is +0.06, with z along the axis of Vzz. These counts move charge from anions to cations, so they compare only between sites with like neighbours, and to about 0.03 electron. A positive imbalance makes Vzz more positive, but uneven p orbitals, which aren't counted, often outweigh it.", "The gradient at Ir1 and Ir2 is less sure than the known error says.", "At Ca, Co, Ga1, Ga2 and Ga3, a coarser mesh of k-points may change the gradient by up to a quarter, or by 0.04 × 10²¹ V/m² where it is small.", "The gradients are those of the magnetic state, whose order, uneven filling of the orbitals or slight distortion can give a site a gradient or an asymmetry that the structure's symmetry forbids. Where it makes a site's atoms differ, the largest is given. Vzz runs from +5.22 to +5.39 at Ga3. An NQR line leaves out the hyperfine field of that order, which would split it."]}, "run_times": {"this_property": ["r²SCAN single point with electric field gradients (20 atoms, 540 k-points, spin-polarised): 6.3 min on 16 vCPUs (Intel Xeon).", "r²SCAN single point with electric field gradients on a coarser k-mesh as a check (20 atoms, 270 k-points, spin-polarised): 4.0 min on 16 vCPUs (Intel Xeon).", "r²SCAN single point (20 atoms, 270 k-points, spin-polarised): 2.0 min on 16 vCPUs (AMD EPYC).", "Together these used 3.3 vCPU-hours."]}}